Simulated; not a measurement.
{"formula": "SrAgSF", "space_group": "P4/nmm", "property": "point defect", "of": {"defect": "Ag on Sr's site"}, "method": {"name": "DD-RSH-CAM supercell at one k-point, with the atoms held where r²SCAN left them after a search in PBEsol, and corrected for its size", "program": "VASP 6.6.1, with our DFT code for the band gap and the permittivities, and pydefect 0.10.1 for the correction", "known_error": "This sort of defect wasn't checked systematically, but donors' levels deeper than 0.1 eV were 0.4 eV from measured ones on average, and anion vacancies' 0.2 eV."}, "notes": ["Charges from +1 to −3 were calculated, in a supercell of 64 atoms whose images lie 11.5 Å apart. There, at one mean-value k-point, away from Γ, VASP relaxed twelve defect structures with PBEsol, and then, with r²SCAN, the best at each charge that the defect held. A relaxation stops, often at its first step in the second functional, once it is predicted to gain under 4 meV more in the first or 8 meV in the second, and that gain is counted. One that runs out of steps may have up to 50 meV left. The size correction (after Kumagai and Oba) uses a static permittivity of 11 to 26 by axis.", "VASP then ran DD-RSH-CAM on three of the defect's structures and on the perfect cell, with the atoms held. Those are the states that were stable in r²SCAN or might become so, with any other spin that lay lowest in PBEsol but that neither of the two could hold, and the hybrid hasn't tested any other charge. The valence-band top is the perfect cell's highest level, moved by r²SCAN's step from its k-point to the true top, and the gap of 3.1 eV is DD-RSH-CAM's by our DFT code. DD-RSH-CAM's share of exact exchange falls from 100% at short range to 21% at long range, which is the inverse of the crystal's electronic permittivity, and is half way between at 0.4 Å.", "The remaining notes are on the crystal's structure and ground state.", "r²SCAN puts Cu's and Ag's filled d levels too high, so such a compound's gap is typically 0.6 to 1.1 eV too narrow, and can close."], "caution": "Some of these results are doubtful; see the notes after them.", "values": {"stable_charges": null, "transition_levels": null}, "structure": {"origin_choice": 2, "cell": {"a": 4.066, "c": 9.117}, "sites": [["Ag", "2a", 0.75, 0.25, 0], ["Sr", "2c", 0.25, 0.25, 0.345], ["S", "2c", 0.25, 0.25, 0.8067], ["F", "2b", 0.75, 0.25, 0.5]], "relaxed_in": "r²SCAN", "starting_structure": "a calculated one from the Materials Project"}, "ground_state": {"method": "r²SCAN", "program": "our DFT code", "energy_above_hull_meV_per_atom": 0, "magnetic_order": "none"}, "notes_on_the_results": {"notes": ["The perfect crystal gains by a distortion that a defect or a carrier set off in another calculation, so it is probably unstable at 0 K, and these numbers are for the undistorted form.", "Its levels in DD-RSH-CAM aren't settled, since at a charge of 0 a carrier has a wide orbital, which in so small a cell gains up to 0.4 eV too much by exchange with itself.", "Counting from the valence-band top, the study from r²SCAN's energies, in HSE06's gap of 2.3 eV, has (0/−1) shallow, about 0.049 eV from the valence-band top by a hydrogen-like model.", "These further numbers aren't settled. By DD-RSH-CAM's own states, at 0, −1 and −3, (0/−1) lies 0.47 eV above the valence-band top. The energy of so spread a hole depends on the cell. At its one k-point, the perfect crystal's highest filled level lies 0.05 eV below the valence-band top, and the hole gains up to 0.36 eV by exchange with itself.", "Another form of this crystal is 3 meV per atom lower, so this one may be unstable to a distortion that this supercell can't hold."]}, "run_times": {"this_property": ["Our DFT code, r²SCAN DFPT permittivity and Born charges with their ground state (8 atoms, 100 k-points, further k-points of its own for the field's response): 54 s on 4 vCPUs (AMD EPYC).", "Our DFT code, RPA@r²SCAN dielectric matrix at one q-point with its ground state (8 atoms, 4 k-points, 629 empty bands, 150 eV screening cutoff): 10 s on 16 vCPUs (AMD EPYC).", "Our DFT code, DD-RSH-CAM single point (8 atoms, 64 k-points): 22 s on 16 vCPUs (AMD EPYC).", "Our DFT code, r²SCAN single point (8 atoms, 64 k-points): 5 s on 4 vCPUs (AMD EPYC).", "Our DFT code, HSE06 single point (8 atoms, 64 k-points): 16 s on 16 vCPUs (AMD EPYC).", "Our DFT code, r²SCAN single point with band energies (8 atoms, 128 k-points, bands at 4 k-points): 7 s on 4 vCPUs (AMD EPYC).", "Our DFT code, r²SCAN DFPT Γ-point phonons, permittivity and Born charges with their ground state (8 atoms, 100 k-points, further k-points of its own for the field's response): 27 s on 16 vCPUs (AMD EPYC).", "Our DFT code, r²SCAN DFPT Γ-point phonons with their ground state (8 atoms, 384 k-points): 41 s on 16 vCPUs (AMD EPYC).", "pydefect, finite-size charge corrections, 14 runs: 2 to 3 s each on 4 vCPUs (AMD EPYC), summing to 38 s.", "Its runs, timed or not, include those on the perfect crystal, and the semilocal search for the defect's structures."]}}